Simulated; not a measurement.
{"formula": "Y2CuAu4Al3", "space_group": "P-4m2", "property": "electric field gradients and quadrupole couplings", "method": {"name": "r²SCAN", "program": "dft", "known_error": "These runs use's own PAW data, which differ from the ground state's."}, "notes": ["The gradients are for atoms at rest. Vzz is the tensor's principal value of largest size. A coupling is the size of eQVzz/h, for the isotope's tabulated quadrupole moment Q (Stone, IAEA, INDC(NDS)-0833, 2021). A site's number counts its element's sites in the structure's order.", "Spin–orbit coupling is left out, which can move the gradients at and beside Au. In our tests it moved some heavy elements' by next to nothing, and Bi's in Bi₂Se₃ by over half.", "At Y, Cu, Al1 and Al2, a coarser mesh of k-points may change the gradient by up to a quarter, or by 0.04 × 10²¹ V/m² where it is small."], "values": {"sites": {"Y": {"Vzz_1e21_V_per_m2": 2.83, "asymmetry": 0.14}, "Cu": {"Vzz_1e21_V_per_m2": 0.68, "asymmetry": 0.0, "isotope": "63Cu", "quadrupole_coupling_size_MHz": 3.62, "highest_NQR_line_MHz": 1.81}, "Au1": {"Vzz_1e21_V_per_m2": -9.84, "asymmetry": 0.0, "Vzz_axis": "along c", "isotope": "197Au", "quadrupole_coupling_size_MHz": 130, "highest_NQR_line_MHz": 65.1}, "Au2": {"Vzz_1e21_V_per_m2": -10.2, "asymmetry": 0.0, "Vzz_axis": "along c", "isotope": "197Au", "quadrupole_coupling_size_MHz": 135, "highest_NQR_line_MHz": 67.4}, "Au3": {"Vzz_1e21_V_per_m2": -8.26, "asymmetry": 0.01, "Vzz_axis": "at right angles to c", "isotope": "197Au", "quadrupole_coupling_size_MHz": 109, "highest_NQR_line_MHz": 54.6}, "Al1": {"Vzz_1e21_V_per_m2": -0.13, "asymmetry": 0.0, "isotope": "27Al", "quadrupole_coupling_size_MHz": 0.46, "highest_NQR_line_MHz": 0.138}, "Al2": {"Vzz_1e21_V_per_m2": -0.43, "asymmetry": 0.43, "isotope": "27Al", "quadrupole_coupling_size_MHz": 1.54, "highest_NQR_line_MHz": 0.446}}}, "structure": {"cell": {"a": 4.289, "c": 10.464}, "sites": [["Y", "2g", 0, 0.5, 0.2442], ["Cu", "1a", 0, 0, 0], ["Au", "1c", 0.5, 0.5, 0.5], ["Au", "1d", 0, 0, 0.5], ["Au", "2g", 0, 0.5, 0.8657], ["Al", "1b", 0.5, 0.5, 0], ["Al", "2g", 0, 0.5, 0.6325]], "relaxed_in": "r²SCAN", "starting_structure": "a calculated one from the Alexandria database"}, "ground_state": {"method": "r²SCAN", "program": "dft", "energy_above_hull_meV_per_atom": 70, "magnetic_order": "none"}, "notes_on_the_results": {"notes": ["By Löwdin's projections in the DFT code, Au1's d orbitals hold 9.60 electrons, and dxy + dx²−y² − (dxz + dyz)/2 − dz² is +0.02, with z along the axis of Vzz; Au2's d orbitals hold 9.59 electrons, and dxy + dx²−y² − (dxz + dyz)/2 − dz² is +0.02, with z along the axis of Vzz; Au3's d orbitals hold 9.58 electrons, and dxy + dx²−y² − (dxz + dyz)/2 − dz² is +0.02, with z along the axis of Vzz. These counts move charge from anions to cations, so they compare only between sites with like neighbours, and to about 0.03 electron. A positive imbalance makes Vzz more positive, but uneven p orbitals, which aren't counted, often outweigh it.", "The gradient at Au1, Au2 and Au3 is less sure than the known error says. Those of linear gold(I) were 11 to 38% too small, and those of square-planar gold(III) up to 1.9 mm/s off, most of all where the measured one is near zero."]}, "run_times": {"this_property": ["r²SCAN single point with electric field gradients (10 atoms, 2,000 k-points): 3.3 min on 4 vCPUs (Intel Xeon).", "r²SCAN single point with electric field gradients on a coarser k-mesh as a check (10 atoms, 968 k-points): 39 s on 4 vCPUs (Intel Xeon).", "r²SCAN single point (10 atoms, 432 k-points): 27 s on 4 vCPUs (AMD EPYC).", "Together these used 18 vCPU-minutes."]}}